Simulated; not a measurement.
{"formula": "La3Pd4Ag2", "space_group": "C2/m", "property": "optical response and colour of a metal", "method": {"name": "r²SCAN", "program": "dft", "known_error": "In our tests on 21 metals, its reflectance near 633 nm missed the measured one by 4 percentage points in the median, but by 19 to 28 in copper, TiN and AuAl₂, and in an earlier test by 38 in VN."}, "notes": ["The spectrum is that of independent particles, without local fields or spin–orbit coupling. The free electrons' damping isn't calculated, but taken as 0.1 eV. The transitions between bands are smeared by 0.1 eV, and their lifetimes, which would smooth peaks and dips, are left out.", "A reflectance is a flat surface's at normal incidence, and the colour is that of its mirror reflection in daylight. They and ε are means over polarisations. The film is free-standing and has that mean ε, and the sunlight is AM1.5G. The sphere is far smaller than the wavelength, and a value for a range is a mean over photon energy.", "r²SCAN puts the filled d bands of Ag too high, so any transitions from them begin too low, in a true metal by some tenths of an eV. r²SCAN misplaces the f levels of La, so the transitions from or to them are unreliable.", "The lowest plasmon is taken as the first energy at which ε₁ rises through zero with an ε₂ under 2, or under 5 if that zero is sharp. The strongest peak of energy loss can lie far higher. Over 8 eV ε₁ often grazes zero, so the plasmon can be many eV wide, and another zero could have counted. Its energy hasn't been tested against measurement."], "structure": {"cell": {"a": 10.017, "b": 4.66, "c": 8.82, "beta": 96.06}, "sites": [["La", "2a", 0, 0, 0], ["La", "4i", 0.3781, 0, 0.6204], ["Pd", "4i", 0.083, 0, 0.6347], ["Pd", "4i", 0.2851, 0, 0.9142], ["Ag", "4i", 0.3115, 0, 0.2281]], "relaxed_in": "r²SCAN", "starting_structure": "a calculated one from the Alexandria database"}, "values": {"unscreened_plasma_energy_of_free_electrons_eV": 2.93, "least_unscreened_plasma_energy_over_polarisations_eV": 2.45, "polarisation_of_plasmon_and_onset": "in the direction in which the crystal conducts best", "lowest_plasmon_eV": 9.51, "interband_onset_eV": null, "reflectance_percent": {"450 nm": 43, "550 nm": 45, "633 nm": 52, "650 nm": 52}, "permittivity_at_633_nm": {"ε1": -2.3, "ε2": 14}, "interband_ε2": {"0.5 eV": 75, "0.75 eV": 53, "1 eV": 32, "1.25 eV": 21, "1.5 eV": 17, "2 eV": 13, "3 eV": 11, "5 eV": 7.0}, "plasmonic_quality_−ε1/ε2_at_633_nm": 0.16, "colour_CIELAB": {"L*": 74, "a*": 4, "b*": 4, "C*": 5}, "sunlight_absorbed_by_an_opaque_piece_percent": 45, "daylight_through_a_10_nm_film_percent": 36, "width_of_hyperbolic_range_eV": 0.0, "absorption_of_a_small_sphere_in_water_um2_per_um3": {"400 to 700 nm": 19, "700 to 1350 nm": 6.9}, "mean_interband_ε2_from_800_to_2500_nm": 36}, "ground_state": {"method": "r²SCAN", "program": "dft", "energy_above_hull_meV_per_atom": 71, "magnetic_order": "none"}, "notes_on_the_results": {"notes": ["The free electrons' plasma energy is 2.93 eV (3.3 along b, 3.0 perpendicular to the ab plane and 2.4 along a). The plasmon is given for light polarised in the direction in which the crystal conducts best. That polarisation's ε₁ first rises through zero at 2.83 eV, but with an ε₂ of 10 that is too damped to count as a plasmon. The lowest zero that is sharp, or has little loss, is the plasmon at 9.51 eV.", "For light polarised in the direction in which the crystal conducts best, the ε₂ of the transitions between bands is already over 1 at 0.3 eV, the lowest energy that is looked at, so no onset is given. A clear window, in which it stays under 1 just above the plasmon, is looked for only where the plasmon lies under 5 eV.", "At 633 nm, by axis, ε is −6.8 + 16i at 26° from c, −4.0 + 14i along b and 3.9 + 13i at 19° from a. Depending on the polarisation, the reflectance runs from 42 to 60%, a contrast of 18 points.", "The absorption of a small sphere of it in water has no strong, clear peak between 0.5 and 5 eV, but rises to 77 μm² per μm³ by 5 eV. The sphere's plasmon needs ε₁ near −3.5 and a small ε₂.", "From 1.30 eV to 4.08 eV, ε₁ is negative for one polarisation and positive for another. But to count as hyperbolic it has to be larger in size than ε₂ in both, and no such range is 0.05 eV wide. Within that stretch it comes nearest at 2.19 eV, where ε is −4.5 + 12i at 30° from c and 3.7 + 10i at 24° from a."]}, "run_times": {"this_property": ["r²SCAN single point with independent-particle optics (9 atoms, 300 k-points, 187 bands, k·p interpolation between the k-points): 4.8 min on 4 vCPUs (Intel Xeon)."]}}